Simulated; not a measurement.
{"film": "amorphous In–Ga oxide (In:Ga = 1:5)", "defect": "an oxygen vacancy", "method": "Plane-wave PAW DFT in VASP 6.6.1, with the potentials In_d, Ga_d_GW, Zn, O and H, at 450 eV, in a periodic amorphous cell of about 72 metal atoms, made self-consistent at the one k-point (¼, ¼, ¼). Each run begins with a rough one in PBEsol, which in a charged cell gives a BRMIX warning, as it starts from neutral atoms. Every run is a single point at a structure that r²SCAN relaxed in our DFT code, in a cell that a learned potential had quenched. A defect's structure is a minimum from a search about one site. It needn't be the lowest there, nor its charge the stable one. The cell has one defect for about 100 O, and a uniform background cancels any charge. Its O are matched to the perfect film's by the least movement, which also names any vacant site, and a distance from the defect is from the nearest of that site and its H. The O K edge is the absorption of X-rays by one O's 1s electron, in the dipole approximation, as the mean of three polarisations. The cell is made self-consistent, without spin, with a whole 1s electron or half of one taken from that O and from the cell, in the meta-GGA r²SCAN or LAK. With that density held, the empty levels are found at four special k-points. A line's energy is its level, plus the cost in total energy of the whole hole in the same functional, plus one constant for each method, which puts crystalline ZnO's highest peak at 537.6 eV, the median of seven published spectra, which span 1.1 eV. Lines are Gaussians, 1 eV wide at half height, and there are no vibrations or excitations of a second electron. Everything is for 528 to 548 eV. The edge is where the cross-section first reaches 0.25 Mb, the mean energy is weighted by it, and a peak is a maximum that stands out by 3% of the highest. An initial-state shift is the depth of r²SCAN's 1s level with no hole, less the mean in the perfect cell. For that, the levels of the half of the atoms that lie furthest from the defect are aligned with the perfect cell's. The O is the hydroxyl's, or at a vacancy the one within 4 Å whose level the vacancy changes most, up or down. It's compared with the O at the same site of the perfect film. A film's spectrum would be the mean over all its O. In, Ga and Zn count as bonded to O within 2.65, 2.35 and 2.5 Å, and to H within 2.45, 2.2 and 2.25, and H to O within 1.3.", "film's_making": "The film is modelled by 8 cubic, periodic and stoichiometric cells of 180 atoms, with no surface and no hydrogen of their own. A learned potential cooled each from a melt, at 10 K/ps from 1,900 to 700 K, at no pressure. r²SCAN relaxed the cells to zero pressure, though a cube keeps a shear stress of about 1 GPa, and aged them: it put a vacancy (neutral, and +2) or a proton at each O, or a hydride beside each metal atom, relaxed, undid that and relaxed again, and kept any form that was over 0.04 eV lower with no O–O or metal–metal bond. A wider search can still find lower ones. A sputtered or ALD film isn't made so, and its structure may differ.", "known_errors": "At three sites in r²SCAN with a whole hole, a 3×3×3 mesh in place of the four k-points changed the cross-section by 1% on average, and moved the edge and peaks by at most 0.1 eV, though a faint peak can come or go. No larger cell was tried, and no second code has repeated a spectrum.", "lab_check": "Six measured peaks of crystalline β-Ga₂O₃, In₂O₃ and Mg(OH)₂ were compared with our nearest ones. On the scale that we had fixed beforehand, from the highest peaks of ZnO and MgO, r²SCAN's with a whole hole were 1.0 eV off on average, or 30% of the peaks' spacing, which misses our bar of 15%. That matched different peaks of MgO, so after seeing the spectra we set the scale here on ZnO alone. On it the miss is 0.5 eV (15%) with a whole hole in either functional, which is no fresh test. Half a hole does as well on the oxides, but gives no separate first peak in the hydroxide. The heights weren't checked, and we found no measured spectrum of a film like these or of a defect.", "series": "O K edges: oxygen vacancies in amorphous In–Ga oxide (In:Ga = 1:5)", "cell": {"name": "cell 3, site 151", "atoms_with_no_defect": "In12 Ga60 O108", "side_Å": 13.06, "film's_density_g/cm³": 5.5}, "charge": "0", "metals_about_the_vacant_site_in_the_perfect_film": "Ga3", "atoms_within_4_Å_of_the_defect_or_described_below,_by_their_numbers_in_this_cell,_xyz_in_Å": "the vacant site: 0.00 0.00 0.00; Ga 33: -0.97 1.10 0.44; Ga 29: 1.33 0.92 -0.30; Ga 53: -0.40 -1.54 1.66; O 138: -1.27 0.11 1.97; O 162: -0.75 -2.53 0.20; O 127: 2.21 0.03 -1.65; O 82: 1.29 -1.29 2.21; O 131: 2.20 1.46 1.30; O 154: -2.73 1.17 -0.31; O 116: 1.18 2.61 -1.22; O 151: -0.76 2.99 0.67; O 144: -0.90 1.36 -2.94; In 10: 1.40 0.61 3.10; Ga 27: -2.43 1.93 -2.01; Ga 40: 0.36 -3.64 -0.75; O 150: 1.83 -2.87 -1.60; Ga 55: 0.85 2.24 -2.95", "O": "atom 150", "is": "the most changed O within 4 Å", "neighbours_(and_how_many_O_each_metal_has)": "Ga at 1.86 Å (4 O), Ga at 1.93 Å (5 O), In at 2.06 Å (5 O)", "from_the_defect_Å": 3.76, "in_the_perfect_film": "Ga at 1.86 Å (4 O), Ga at 1.86 Å (4 O), In at 2.13 Å (5 O)", "moved_from_there_Å": 0.29, "initial-state_shift_in_r²SCAN_eV": -0.22, "of_which_the_change_from_the_perfect_film_eV": -0.59, "absorption_in_the_perfect_film": {"cross-section_in_Mb_at_every_0.5_eV_from_528_eV": {"r²SCAN, whole hole": "0.00 0.00 0.00 0.00 0.00 0.00 0.00 0.02 0.07 0.23 0.47 0.75 0.99 1.06 1.10 1.15 1.12 1.03 0.99 0.87 0.65 0.50 0.46 0.52 0.58 0.53 0.45 0.41 0.41 0.40 0.37 0.34 0.32 0.31 0.31 0.31 0.32 0.33 0.34 0.35 0.37", "r²SCAN, half a hole": "0.00 0.00 0.00 0.00 0.00 0.00 0.01 0.05 0.12 0.21 0.33 0.53 0.68 0.76 1.02 1.25 1.26 1.32 1.37 1.16 0.86 0.67 0.63 0.74 0.78 0.68 0.60 0.57 0.56 0.53 0.47 0.42 0.39 0.37 0.36 0.37 0.36 0.36 0.38 0.40 0.41", "LAK, whole hole": "0.00 0.00 0.00 0.00 0.00 0.00 0.00 0.02 0.08 0.26 0.51 0.78 1.00 1.06 1.12 1.18 1.11 0.98 0.92 0.81 0.59 0.46 0.42 0.47 0.54 0.49 0.42 0.38 0.39 0.39 0.37 0.34 0.33 0.34 0.33 0.31 0.32 0.33 0.34 0.35 0.36"}, "peaks_in_eV_(and_Mb)": {"r²SCAN, whole hole": "535.6 (1.15), 540.0 (0.58)", "r²SCAN, half a hole": "536.9 (1.38), 539.8 (0.79)", "LAK, whole hole": "535.5 (1.18), 540.0 (0.54)"}, "edge_eV": {"r²SCAN, whole hole": 532.55, "r²SCAN, half a hole": 532.69, "LAK, whole hole": 532.48}, "mean_energy_eV": {"r²SCAN, whole hole": 538.52, "r²SCAN, half a hole": 538.94, "LAK, whole hole": 538.49}}, "absorption_with_the_defect": {"cross-section_in_Mb_at_every_0.5_eV_from_528_eV": {"r²SCAN, whole hole": "0.00 0.00 0.00 0.00 0.00 0.00 0.02 0.08 0.18 0.31 0.49 0.70 0.89 1.09 1.26 1.22 1.04 0.89 0.76 0.61 0.50 0.47 0.47 0.51 0.52 0.51 0.53 0.50 0.44 0.41 0.41 0.40 0.36 0.33 0.33 0.36 0.38 0.35 0.35 0.37 0.39", "r²SCAN, half a hole": "0.00 0.00 0.00 0.00 0.00 0.01 0.05 0.11 0.20 0.28 0.37 0.50 0.62 0.85 1.18 1.31 1.35 1.30 1.05 0.81 0.70 0.64 0.63 0.63 0.62 0.65 0.68 0.60 0.52 0.51 0.52 0.48 0.43 0.41 0.42 0.43 0.40 0.38 0.39 0.41 0.44", "LAK, whole hole": "0.00 0.00 0.00 0.00 0.00 0.00 0.03 0.09 0.19 0.33 0.52 0.72 0.90 1.10 1.28 1.21 0.99 0.82 0.71 0.57 0.46 0.43 0.44 0.47 0.48 0.47 0.49 0.47 0.43 0.39 0.39 0.40 0.38 0.35 0.35 0.37 0.37 0.35 0.35 0.37 0.39"}, "peaks_in_eV_(and_Mb)": {"r²SCAN, whole hole": "535.2 (1.28), 541.1 (0.53)", "r²SCAN, half a hole": "536.1 (1.35), 540.9 (0.68)", "LAK, whole hole": "535.1 (1.30), 541.0 (0.49)"}, "edge_eV": {"r²SCAN, whole hole": 532.28, "r²SCAN, half a hole": 532.33, "LAK, whole hole": 532.22}, "mean_energy_eV": {"r²SCAN, whole hole": 538.63, "r²SCAN, half a hole": 538.96, "LAK, whole hole": 538.58}}, "change_from_the_perfect_film_eV": {"edge": {"r²SCAN, whole hole": -0.28, "r²SCAN, half a hole": -0.36, "LAK, whole hole": -0.27}, "mean energy": {"r²SCAN, whole hole": 0.11, "r²SCAN, half a hole": 0.02, "LAK, whole hole": 0.1}}, "run_times": ["r²SCAN ground state, with core levels and field gradients, in VASP, 2 runs (179 to 180 atoms): 630 to 642 s each on 16 vCPUs (AMD EPYC, Intel Xeon).", "r²SCAN single point with a core hole, and its absorption at that density, in VASP, 2 runs (179 to 180 atoms): 1,569 to 2,353 s each on 16 vCPUs (AMD EPYC).", "r²SCAN single point with half a core hole, and its absorption at that density, in VASP, 2 runs (179 to 180 atoms): 3,214 to 3,851 s each on 16 vCPUs (AMD EPYC).", "LAK single point with a core hole, and its absorption at that density, in VASP, 2 runs (179 to 180 atoms): 2,519 to 2,799 s each on 16 vCPUs (AMD EPYC, Intel Xeon).", "LAK ground state, with core levels and field gradients, in VASP, 2 runs (179 to 180 atoms): 841 to 1,088 s each on 16 vCPUs (AMD EPYC)."]}